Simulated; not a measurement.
{"property": "adsorption energy beyond DFT", "adsorbate": "H2O", "adsorbate_name": "water", "adsorbate_formula": "H2O", "surface": "bare monoclinic HfO₂(-111)", "series": ["Adsorption of the hydrides of C, N, O and F on bare monoclinic HfO₂(-111), changing the element", "Adsorption of the hydrides of group 16 on bare monoclinic HfO₂(-111), changing the element", "Adsorption of water and the alcohols, ROH, on bare monoclinic HfO₂(-111), changing the group R", "Adsorption of OHx on bare monoclinic HfO₂(-111), changing the number of H", "Adsorption of oxidants on bare monoclinic HfO₂(-111), changing the oxidant", "Adsorption of H2O on bare oxides, changing the oxide", "Adsorption of H2O on bare HfO₂, changing its form and face", "Adsorption of H2O on monoclinic HfO₂(-111), changing how the surface is ended"], "definition": "The energy of the slab with one adsorbate, less those of the relaxed clean slab and the free adsorbate, so that a negative one means binding. It has no zero-point, thermal or spin–orbit term.", "slab": "The slab was cut from the bulk crystal, with 3 trilayers, of which the lowest is held. Its back is bare and relaxed. Its cell has 72 O and 36 Hf, and one adsorbate on one side, which is 0.76 per nm².", "structures": "A value beyond DFT is from single points on r²SCAN+rVV10's lattice and structures, and not at its own minimum. The structure with the adsorbate is the lowest found in which it stays whole, from poses that learned potentials proposed. Its O is bonded to 1 Hf of the surface. It donates 1 hydrogen bond.", "methods": {"RPA": "Exact exchange and the RPA's correlation on PBEsol's orbitals, with PAW, cutoffs of 570 eV for the orbitals and 200 eV for the response, and the DFT code's own corrections for that cutoff and for the mesh. It takes the whole slab, without spin, in a cell 20 Å high, with the Γ point, and the free adsorbate in a box. rSE adds renormalised single excitations.", "the functionals": "Plane-wave PAW DFT, with a dipole correction and Gaussian smearing of 0.01 eV, extrapolated to none. r²SCAN+rVV10 relaxed the slabs at a cutoff of 570 eV with the Γ point. rev-vdW-DF2, RPBE-D3, HSE06-D3 and ωB97M-V are self-consistent single points on those structures, at 510 eV (570 for ωB97M-V). D3 is the dftd3 library's, with zero damping for RPBE and Becke–Johnson damping for HSE06. The free adsorbate is in a box, at Γ. The DFT code's cutoffs are the middle of a smooth edge, and its single points have its search for lower electronic states. The slab's runs have no spin, and that with the adsorbate was tested for a magnetic state."}, "known_errors": {"beyond DFT": "This sort of face and adsorbate is unchecked against measurements. Against 13 measured energies of small molecules on bare TiO₂, RPA+rSE erred by 0.23 eV (29%) on average, nearly all by binding too strongly, which missed our marks; RPA erred by 0.06 eV (8%) on average, which met our marks; r²SCAN+rVV10 erred by 0.14 eV (18%) in the same cases. rSE can overshoot in bonds to a metal with an empty d shell. In 76 adsorptions on covalent faces, mostly weak ones (with a median of 0.4 eV), correcting a cluster to CCSD(T) moved RPA+rSE by 0.03 eV (6%) on average, and the RPA alone lay 0.09 eV (17%) from the result. In tests of convergence alone, a finer mesh or a higher response cutoff moved the RPA by 0.01 eV (1%) on average.", "the functionals": "Against 25 measured energies of small molecules on bare MgO, TiO₂ and ZnO, r²SCAN+rVV10 passed our check. It missed them by 0.12 eV on average (20% of their mean), always binding too strongly, and changes between like cases by 0.08 eV (23%). The other methods' errors in the energies were 9% in rev-vdW-DF2, 17% in RPBE-D3, 24% in HSE06-D3 and 19% in ωB97M-V. In 76 adsorptions of molecules on silicon and, less often, its oxide and nitride, mostly weak ones, the mean differences from our values corrected to CCSD(T) were 8% (0.05 eV) for r²SCAN+rVV10, 10% for rev-vdW-DF2, 12% for ωB97M-V, 15% for RPBE-D3 and 17% for HSE06-D3. In 70 random cases, two searches that were at least as thorough as this one differed by over 0.05 eV in five (by up to 1.2 eV, or about 50%), and in a sixth only one of them found a minimum with the molecule whole. So a lower structure is missed in a few per cent or more. In 25 cases, 1.3 to 2 times the area moved the energy by 0.02 eV on average (1%), and 0.19 at most. In 27 cases on nine crystalline faces, a slab half as thick again moved it by 0.01 eV on average (1%) and 0.08 at most, but on rutile TiO₂(110) the thickness moved it by up to 0.3 eV (12%)."}, "notes": ["In r²SCAN+rVV10 the search also met a lower product of a reaction, so the whole adsorbate is at best metastable."], "adsorption_energy_eV": {"RPA+rSE": -1.38, "RPA": -1.23, "r²SCAN+rVV10": -1.45, "rev-vdW-DF2": -1.27, "RPBE-D3": -1.08, "HSE06-D3": -1.35, "ωB97M-V": -1.4}, "agreement": "All the methods agree on the sign.", "parts_of_RPA+rSE_eV": {"without_correlation": -0.66, "RPA_correlation": -0.57, "single_excitations": -0.15}, "structure": {"about": "In Å, from the slab's nearest atom, with z along the outward normal.", "cell_ang": [[11.87, 0.0, 0.0], [-4.945, 11.033, 0.0], [0.0, 0.0, 26.0]], "adsorbate": ["O 1.24 2.06 0.67", "H 0.72 1.15 0.51", "H 2.05 1.87 1.16"], "nearest_atoms_of_the_slab": ["O 0.00 0.00 0.00", "Hf 1.59 2.90 -1.35", "O 3.59 2.50 -0.61", "O -0.42 2.35 -1.30", "Hf -1.62 0.72 -0.97", "O 2.03 0.92 -1.96", "Hf 1.04 -0.99 -1.47", "O 0.47 4.68 -1.05", "O 2.87 -1.06 -0.45", "Hf 4.09 0.47 -1.19", "O -0.70 -0.19 -2.48", "O -2.73 2.60 -0.45"]}, "run_times": ["the RPA on PBEsol's orbitals, in the DFT code, 2 runs (108 to 111 atoms): 60 to 63 s each on one H200.", "the RPA on PBEsol's orbitals, for the free adsorbate, in the DFT code (3 atoms): 14 s on one H200."]}